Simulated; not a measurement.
{"formula": "Pd8Ge2Sb", "space_group": "C2/m", "property": "Mössbauer parameters", "of": {"nucleus": "121Sb"}, "method": {"name": "r²SCAN", "program": "dft", "known_error": "In our tests its isomer shifts missed 16 measured ones by 0.5 mm/s on average, and its quadrupole couplings missed 83 measured ones of various elements, three of them Sb's, by 10% in the median."}, "notes": ["The parameters are for atoms at rest. Velocities are for the γ ray of 37.13 keV. The coupling is eQVzz, for the ground level's tabulated quadrupole moment Q of −543 mb (Stone, IAEA, INDC(NDS)-0833, 2021).", "The isomer shift is against InSb, from the density at the nucleus by a straight line that is fitted to the measured shifts of 16 sites. In our tests that line put InSb itself at +0.47 mm/s, and not at zero. How well it ranks similar crystals hasn't been tested.", "Spin–orbit coupling is left out, which can move the gradients at and beside Sb. In our tests it moved some heavy elements' by next to nothing, and Bi's in Bi₂Se₃ by over half."], "values": {"sites": {"Sb": {"isomer_shift_mm_per_s": 1.56, "quadrupole_coupling_mm_per_s": 4.45, "Vzz_1e21_V_per_m2": -10.2, "asymmetry": 0.75, "Vzz_axis": "at 50° to its shortest bond (to Pd)"}}}, "structure": {"cell": {"a": 14.725, "b": 4.035, "c": 6.221, "beta": 110.5}, "sites": [["Pd", "4i", 0.0943, 0, 0.4676], ["Pd", "4i", 0.1741, 0, 0.9516], ["Pd", "4i", 0.306, 0, 0.7025], ["Pd", "4i", 0.468, 0, 0.2435], ["Ge", "4i", 0.3127, 0, 0.314], ["Sb", "2a", 0, 0, 0]], "relaxed_in": "r²SCAN", "starting_structure": "a calculated one from the Alexandria database"}, "ground_state": {"method": "r²SCAN", "program": "dft", "energy_above_hull_meV_per_atom": 13, "magnetic_order": "none"}, "notes_on_the_results": {"notes": ["By Löwdin's projections, Sb's valence shell holds 1.55 s and 3.32 p electrons, of which the p orbital along the axis of Vzz holds 1.16 electrons, and the two across it 1.08 each on average. These counts move charge from anions to cations, so they compare only between sites with like neighbours, and to about 0.03 electron. In our tests an imbalance of under 0.2 electron followed the gradient poorly. In a few test crystals an s electron was worth about −19 mm/s of shift, and a p electron +1."]}, "run_times": {"this_property": ["r²SCAN single point with electric field gradients, 2 runs (11 atoms): 16 s (512 k-points) and 29 s (1,250 k-points) on 16 vCPUs (AMD EPYC).", "r²SCAN single point (11 atoms, 512 k-points): 21 s on 16 vCPUs (AMD EPYC).", "Together these used 18 vCPU-minutes."]}}